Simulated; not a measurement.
{"material": "amorphous Zr₆₉Y₃₁ oxide", "family": "amorphous high-κ oxides", "design": {"base": "Zr", "second": "Y", "second_percent": 31, "third": null, "third_percent": 0, "fourth": null, "fourth_percent": 0, "nitrogen": 0}, "nominal_atomic_percent": {"O": 64.85, "Y": 10.9, "Zr": 24.25}, "method": "One cell of this glass, which learned potentials quenched from the melt and DFT then relaxed. One cell's values scatter about the glass's. Springs kept the hot anions from pairing. So fast a quench leaves more disorder than a real glass has, and the composition may really crystallise or unmix. VASP then calculated the cells in r²SCAN+rVV10 at one k-point, without spin. A cell counts as relaxed if no force is over 0.15 eV/Å. A learned potential proposes how the ions follow a strain or a field, and directions in which it slides are pinned. That can leave one cell's modulus a fifth too high. The moduli are Voigt's averages, an upper bound. Neighbours are counted within 1.32 times the cation's usual distance to its three nearest anions, and their means are over the cations. The mean bond length averages each kind of bond's median. The formation energy is from the elements' crystals and molecules, whose runs had their own cutoff and k-meshes, with no correction. The electrons' responses are plain r²SCAN's. The spectrum is of independent electrons on a finer mesh, with the empty bands raised by HSE06's shift. Tauc's line is fitted where α is 30,000 to 200,000 per cm, and no gap is given where it ends well below the cells' lowest transitions. The index is at 633 nm, from ε∞ in a finite field, with that spectrum's dispersion.", "check_against_measurements": {"summary": "Against measurements on dense films and bulk glasses of oxides and oxynitrides, this method's mean error, and its root-mean-square error in a change, were: density 1% low and 5% (45 cases); Young's modulus 18% low and 21% (29 cases); index 1% high and 3% (34 cases); dielectric constant κ 3% low and 37% (76 cases); Tauc gap 13% low and 23% (31 cases, and 1 with no value). Over amorphous materials of all sorts, they were 1% high and 2% for 50 bond lengths, and 1% high and 13% for 53 coordination numbers. No formation energy or thermal conductivity was compared.", "properties": {"density": {"bar": "met", "least_change_taken_as_resolved": "12%"}, "Young's modulus": {"bar": "missed, with an error in a change of 21% (23% among films), against a bar of 11% and 64% for predicting no change", "least_change_taken_as_resolved": "26%"}, "refractive index": {"bar": "missed, with an error in a change of 4.1% among films, against a bar of 3.5% and 19% for predicting no change", "least_change_taken_as_resolved": "7%"}, "dielectric constant κ": {"bar": "missed, with an error in a change of 37% (45% among films), against a bar of 15% and 90% for predicting no change", "least_change_taken_as_resolved": "57%"}, "Tauc gap": {"bar": "missed, with an error in a change of 23%, against a bar of 9% and 39% for predicting no change", "least_change_taken_as_resolved": "26%"}, "mean bond length": {"bar": "missed, with an error in a change of 2.7% among films, against a bar of 2% and 22% for predicting no change", "least_change_taken_as_resolved": "4%"}, "mean coordination number": {"bar": "missed, with an error in a change of 13% (15% among films), against a bar of 10% and 69% for predicting no change", "least_change_taken_as_resolved": "17%"}}}, "known_limit": "In the comparison with measurements, five of nine films with much La or Zr had a calculated κ of 1.6 to 1.8 times the measured one, though two of LaLuO₃ had a third too little. So a rise in κ that comes from adding either may not be real.", "atoms_in_the_cell": {"O": 66, "Y": 12, "Zr": 24}, "density_g_per_cm3": 5.378, "youngs_modulus_gpa": 121.681, "mean_coordination": 6.306, "mean_bond_length_angstrom": 2.188, "formation_energy_ev_per_atom": -3.711, "static_dielectric_constant": 23.937, "refractive_index": 2.122, "tauc_gap_ev": 5.027, "bulk_modulus_gpa": 99.379, "shear_modulus_gpa": 46.947, "electronic_dielectric_constant": 4.353, "hse06_gap_between_levels_at_gamma_ev": 5.031, "failures": [], "structure_from_the_learned_potential": {"cubic_cell_side_angstrom": 10.991, "positions_angstrom": {"O": [[0.9, 10.363, 8.45], [4.38, 10.799, 7.313], [3.248, 3.605, 3.83], [5.064, 8.337, 5.887], [8.243, 2.223, 2.883], [2.432, 4.201, 9.785], [5.442, 5.975, 7.616], [9.841, 10.583, 3.225], [7.67, 7.122, 0.177], [1.372, 5.732, 4.48], [10.145, 8.459, 4.673], [8.995, 10.827, 7.444], [0.347, 5.015, 8.825], [1.747, 0.386, 3.1], [10.363, 6.792, 0.131], [8.702, 3.762, 8.459], [0.513, 10.528, 5.804], [4.666, 1.23, 10.084], [7.424, 1.472, 8.935], [4.427, 10.555, 4.437], [10.413, 1.862, 9.006], [5.613, 1.603, 2.723], [7.413, 4.201, 10.745], [9.133, 8.839, 9.052], [10.444, 1.455, 1.092], [2.715, 2.117, 8.052], [3.304, 1.504, 1.572], [6.423, 9.243, 7.913], [8.696, 7.197, 2.873], [2.32, 1.776, 5.317], [6.771, 6.062, 5.317], [9.993, 3.951, 0.03], [6.111, 4.055, 3.674], [2.995, 7.6, 7.906], [8.055, 6.276, 7.933], [6.088, 9.671, 10.561], [4.939, 2.23, 5.318], [9.689, 5.337, 4.878], [10.49, 5.256, 2.268], [6.425, 3.567, 7.038], [4.131, 6.398, 4.175], [7.188, 10.899, 4.191], [4.075, 8.878, 1.921], [9.14, 0.023, 10.577], [0.324, 7.119, 6.777], [0.993, 8.209, 2.667], [6.816, 0.986, 6.472], [2.356, 8.594, 4.932], [5.544, 6.163, 1.79], [4.703, 3.78, 1.03], [0.458, 9.594, 0.349], [8.009, 4.697, 2.332], [7.721, 8.832, 5.724], [4.971, 3.833, 9.258], [7.364, 1.71, 0.619], [7.946, 9.678, 1.679], [4.857, 7.237, 10.093], [2.879, 4.94, 6.559], [1.976, 3.823, 1.357], [0.363, 2.947, 3.595], [6.32, 8.218, 3.354], [3.177, 9.796, 10.657], [8.562, 2.875, 5.235], [2.483, 6.646, 0.668], [0.22, 3.377, 6.682], [1.58, 1.755, 10.587]], "Y": [[8.826, 1.951, 7.149], [4.347, 9.153, 8.914], [3.695, 5.748, 8.893], [2.268, 0.287, 6.89], [9.38, 8.663, 0.183], [3.539, 5.2, 2.313], [9.958, 5.352, 7.212], [0.869, 5.233, 0.052], [4.861, 0.02, 0.858], [10.345, 9.185, 7.11], [5.192, 1.885, 7.929], [4.991, 4.588, 5.568]], "Zr": [[0.305, 0.224, 10.12], [0.651, 9.894, 3.957], [3.727, 1.467, 3.801], [6.842, 1.93, 4.538], [7.8, 10.37, 8.97], [10.738, 6.705, 3.663], [3.548, 2.754, 10.708], [5.885, 7.843, 0.638], [1.663, 3.686, 5.151], [6.756, 7.377, 6.84], [6.812, 4.666, 8.627], [5.983, 10.222, 5.894], [6.863, 6.193, 3.359], [9.509, 3.753, 3.622], [8.751, 2.529, 10.227], [2.184, 8.582, 0.946], [8.73, 0.552, 1.744], [8.309, 9.13, 3.753], [1.245, 2.019, 1.848], [1.039, 3.131, 8.582], [4.256, 8.42, 4.002], [6.508, 3.285, 1.688], [2.189, 6.951, 6.148], [8.9, 5.53, 0.71]]}}, "structure_relaxed_by_dft": {"cubic_cell_side_angstrom": 11.001, "positions_angstrom": {"O": [[0.921, 10.362, 8.461], [4.398, 10.812, 7.334], [3.266, 3.609, 3.848], [5.076, 8.366, 5.895], [8.251, 2.246, 2.886], [2.431, 4.2, 9.803], [5.45, 5.977, 7.614], [9.858, 10.588, 3.2], [7.652, 7.12, 0.216], [1.366, 5.704, 4.449], [10.158, 8.485, 4.681], [8.998, 10.808, 7.451], [0.367, 5.022, 8.821], [1.748, 0.388, 3.093], [10.357, 6.791, 0.108], [8.712, 3.755, 8.461], [0.487, 10.565, 5.82], [4.676, 1.242, 10.103], [7.447, 1.458, 8.947], [4.455, 10.582, 4.448], [10.415, 1.842, 9.016], [5.628, 1.617, 2.737], [7.414, 4.2, 10.746], [9.153, 8.836, 9.084], [10.437, 1.478, 1.072], [2.705, 2.118, 8.037], [3.324, 1.508, 1.581], [6.435, 9.234, 7.926], [8.73, 7.23, 2.869], [2.321, 1.759, 5.308], [6.744, 6.083, 5.31], [10.01, 3.954, 0.005], [6.124, 4.08, 3.68], [3.001, 7.604, 7.858], [8.079, 6.272, 7.917], [6.098, 9.651, 10.564], [4.942, 2.244, 5.334], [9.681, 5.348, 4.868], [10.493, 5.27, 2.257], [6.428, 3.575, 7.036], [4.012, 6.446, 4.263], [7.223, 10.93, 4.21], [4.094, 8.898, 1.926], [9.137, 11.0, 10.612], [0.349, 7.104, 6.716], [0.998, 8.221, 2.681], [6.83, 1.002, 6.486], [2.354, 8.674, 4.946], [5.51, 6.204, 1.868], [4.707, 3.809, 1.048], [0.457, 9.597, 0.352], [8.018, 4.71, 2.32], [7.736, 8.84, 5.738], [4.967, 3.831, 9.259], [7.349, 1.708, 0.623], [7.925, 9.706, 1.703], [4.84, 7.211, 10.08], [2.874, 4.925, 6.567], [1.986, 3.814, 1.359], [0.367, 2.943, 3.593], [6.334, 8.234, 3.394], [3.192, 9.786, 10.659], [8.581, 2.885, 5.243], [2.48, 6.654, 0.7], [0.217, 3.357, 6.694], [1.589, 1.736, 10.601]], "Y": [[8.875, 1.931, 7.147], [4.339, 9.141, 8.902], [3.669, 5.731, 8.84], [2.279, 0.265, 6.88], [9.375, 8.665, 0.224], [3.506, 5.22, 2.354], [9.983, 5.347, 7.205], [0.868, 5.242, 0.058], [4.897, 0.029, 0.849], [10.37, 9.172, 7.128], [5.194, 1.89, 7.934], [4.993, 4.591, 5.571]], "Zr": [[0.304, 0.212, 10.125], [0.65, 9.91, 3.975], [3.738, 1.467, 3.796], [6.852, 1.952, 4.563], [7.813, 10.363, 8.993], [10.742, 6.721, 3.669], [3.563, 2.775, 10.738], [5.846, 7.83, 0.624], [1.666, 3.667, 5.164], [6.763, 7.385, 6.852], [6.822, 4.667, 8.628], [6.019, 10.237, 5.908], [6.909, 6.21, 3.363], [9.525, 3.759, 3.613], [8.754, 2.523, 10.233], [2.186, 8.599, 0.96], [8.727, 0.564, 1.75], [8.32, 9.155, 3.764], [1.243, 2.011, 1.84], [1.045, 3.122, 8.607], [4.273, 8.458, 4.009], [6.511, 3.295, 1.698], [2.23, 6.952, 6.077], [8.902, 5.526, 0.686]]}}, "run_times": ["melt and quench on the learned potential PET-MAD-S 1.6 (with VASP's single points, to correct its pressure), 6 runs (97 to 102 atoms): 4,230 to 7,935 s each on 4 vCPUs (AMD EPYC, Intel Xeon).", "r²SCAN+rVV10 relaxation in VASP, 5 runs (97 to 102 atoms): 336 to 968 s each on 16 vCPUs (AMD EPYC, Intel Xeon).", "r²SCAN response to a field in VASP, 4 runs (97 to 102 atoms): 1,248 to 2,754 s each on 16 vCPUs (AMD EPYC, Intel Xeon).", "r²SCAN+rVV10 force constants in VASP, 4 runs (97 to 102 atoms): 544 to 958 s each on 16 vCPUs (AMD EPYC, Intel Xeon).", "r²SCAN+rVV10 elastic constants in VASP, 5 runs (97 to 102 atoms): 725 to 1,456 s each on 16 vCPUs (AMD EPYC, Intel Xeon).", "HSE06 levels in VASP, 4 runs (97 to 102 atoms): 215 to 412 s each on 16 vCPUs (AMD EPYC, Intel Xeon).", "r²SCAN optical spectrum in VASP, 4 runs (97 to 102 atoms): 606 to 1,021 s each on 16 vCPUs (AMD EPYC, Intel Xeon)."]}